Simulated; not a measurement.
{"formula": "La2PdIn3", "space_group": "Pmm2", "property": "optical response and colour of a metal", "method": {"name": "r²SCAN", "program": "dft", "known_error": "In our tests on 21 metals, its reflectance near 633 nm missed the measured one by 4 percentage points in the median, but by 19 to 28 in copper, TiN and AuAl₂, and in an earlier test by 38 in VN."}, "notes": ["The spectrum is that of independent particles, without local fields or spin–orbit coupling. The free electrons' damping isn't calculated, but taken as 0.1 eV. The transitions between bands are smeared by 0.1 eV, and their lifetimes, which would smooth peaks and dips, are left out.", "A reflectance is a flat surface's at normal incidence, and the colour is that of its mirror reflection in daylight. They and ε are means over polarisations. The film is free-standing and has that mean ε, and the sunlight is AM1.5G. The sphere is far smaller than the wavelength, and a value for a range is a mean over photon energy.", "r²SCAN misplaces the f levels of La, so the transitions from or to them are unreliable.", "The lowest plasmon is taken as the first energy at which ε₁ rises through zero with an ε₂ under 2, or under 5 if that zero is sharp. The strongest peak of energy loss can lie far higher. Over 8 eV ε₁ often grazes zero, so the plasmon can be many eV wide, and another zero could have counted. Its energy hasn't been tested against measurement."], "values": {"unscreened_plasma_energy_of_free_electrons_eV": 3.43, "least_unscreened_plasma_energy_over_polarisations_eV": 1.92, "polarisation_of_plasmon_and_onset": "along a", "lowest_plasmon_eV": 11.55, "interband_onset_eV": null, "reflectance_percent": {"450 nm": 46, "550 nm": 51, "633 nm": 51, "650 nm": 52}, "permittivity_at_633_nm": {"ε1": -0.08, "ε2": 17}, "interband_ε2": {"0.5 eV": 38, "0.75 eV": 29, "1 eV": 23, "1.25 eV": 26, "1.5 eV": 24, "2 eV": 17, "3 eV": 12, "5 eV": 6.8}, "plasmonic_quality_−ε1/ε2_at_633_nm": 0.0, "colour_CIELAB": {"L*": 76, "a*": -1, "b*": 4, "C*": 4}, "sunlight_absorbed_by_an_opaque_piece_percent": 45, "daylight_through_a_10_nm_film_percent": 28, "width_of_hyperbolic_range_eV": 0.0, "absorption_of_a_small_sphere_in_water_um2_per_um3": {"400 to 700 nm": 18, "700 to 1350 nm": 5.8}, "mean_interband_ε2_from_800_to_2500_nm": 27}, "structure": {"cell": {"a": 3.931, "b": 4.866, "c": 8.479}, "sites": [["La", "1a", 0, 0, 0], ["La", "1b", 0, 0.5, 0.4556], ["Pd", "1c", 0.5, 0, 0.3034], ["In", "1c", 0.5, 0, 0.6284], ["In", "1d", 0.5, 0.5, 0.1467], ["In", "1d", 0.5, 0.5, 0.8079]], "relaxed_in": "r²SCAN", "starting_structure": "a calculated one from the Alexandria database"}, "ground_state": {"method": "r²SCAN", "program": "dft", "energy_above_hull_meV_per_atom": 41, "magnetic_order": "none"}, "notes_on_the_results": {"notes": ["The free electrons' plasma energy is 3.43 eV (4.9 along a, 2.7 along b and 1.9 along c). The plasmon is given for light polarised along a, where the crystal conducts best. That polarisation's ε₁ first rises through zero at 1.43 eV, but with an ε₂ of 16 that is too damped to count as a plasmon. The lowest zero that is sharp, or has little loss, is the plasmon at 11.55 eV.", "For light polarised along a, the ε₂ of the transitions between bands is already over 1 at 0.3 eV, the lowest energy that is looked at, so no onset is given. A clear window, in which it stays under 1 just above the plasmon, is looked for only where the plasmon lies under 5 eV.", "At 633 nm, by axis, ε is −0.56 + 14i along a, −2.2 + 19i along b and 2.5 + 18i along c. Depending on the polarisation, it reflects 49% along a, 55% along b and 50% along c, a contrast of 6 points.", "The absorption of a small sphere of it in water has no strong, clear peak between 0.5 and 5 eV, but rises to 78 μm² per μm³ by 5 eV. The sphere's plasmon needs ε₁ near −3.5 and a small ε₂.", "From 1.54 eV to 3.90 eV, ε₁ is negative for one polarisation and positive for another, and that is the widest of several such stretches. But to count as hyperbolic it has to be larger in size than ε₂ in both, and no such range is 0.05 eV wide. Within that stretch it comes nearest at 2.22 eV, where ε is −3.1 + 17i along a, −1.7 + 13i along b and 2.9 + 17i along c."]}, "run_times": {"this_property": ["r²SCAN single point with independent-particle optics (6 atoms, 378 k-points, 189-point k-mesh for the optics, 115 bands, k·p interpolation between the k-points): 87 s on 4 vCPUs (AMD EPYC)."]}}